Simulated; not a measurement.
{"formula": "Cs2Ce2MgSe6", "space_group": "C2/m", "property": "relaxed structure and formation energy", "method": {"name": "r²SCAN+rVV10", "program": "dft", "known_error": "On compounds with a large volume per atom in our tests, it missed measured formation enthalpies by 0.06 eV per atom and volumes by 1.7% on average. Its competing phases and elements may have used any of our builds. Put on one zero, their energies agreed within 0.13 meV per atom in nine of ten, but about one magnetic run in fifty ended in another state."}, "notes": ["A learned potential took the relaxation's first steps, and DFT finished it. No distortion of lower symmetry was looked for, except any that an order of spins or orbitals brings, so the crystal may be unstable against one.", "The hull is built from a list of measured and predicted phases of these elements, in the same method. Most of those were relaxed by a learned potential and then loosely by DFT, which in a few left the potential's cell as it was.", "A label such as Se1 counts that element's sites, in the structure's order.", "The formation energy is relative to bcc Cs, fcc Ce, hcp Mg and trigonal Se.", "Our list of phases has no other structure of this formula, so none was compared.", "r²SCAN leaves the 4f electron of trivalent Ce at the Fermi level, which can make an insulator a metal. A partly filled 4f shell has several states in r²SCAN, and a calculation can end in one that is up to 0.1 eV per atom above the lowest.", "The gap in r²SCAN+rVV10 is typically 20 to 30% too narrow, by our tests."], "caution": "Some of these results are doubtful; see the notes after them.", "values": {"formation_energy_eV_per_atom": -1.696, "energy_above_hull_meV_per_atom": 68, "cohesive_energy_eV_per_atom": 4.27, "band_gap_eV": 1.25, "gap_is_direct": true, "least_direct_gap_eV": 1.25, "density_g_per_cm3": 4.61, "volume_Å3_per_atom": 34.22, "magnetic_order": "none", "dimensions_of_bonding": 3, "is_polar": false, "nearest_neighbours_Å": {"Mg–Se": 2.81, "Ce–Se": 2.85, "Cs–Se": 3.59}, "neighbours": {"Cs": "6 Se (4 at 3.59 and 2 at 3.63 Å)", "Ce": "6 Se at 2.85 Å [CeSe₆ octahedron, angles 85 to 94°]", "Mg": "6 Se at 2.81 Å [MgSe₆ octahedron, angles 87 to 93°]", "Se1": "1 Mg at 2.81 Å, 2 Ce at 2.85 Å and 2 Cs at 3.59 Å", "Se2": "1 Mg at 2.81 Å, 2 Ce at 2.85 Å and 2 Cs at 3.59 and 3.63 Å"}, "lowest_mixture_of_other_formulas": [{"formula": "CsCeSe2", "space_group": "R-3m", "share_of_atoms": 0.436, "formation_energy_eV_per_atom": -2.023, "structure_is_by_analogy": true}, {"formula": "CsCe2Se6", "space_group": "Immm", "share_of_atoms": 0.327, "formation_energy_eV_per_atom": -1.599, "structure_is_by_analogy": true}, {"formula": "Cs2Mg3Se4", "space_group": "Ibam", "share_of_atoms": 0.164, "formation_energy_eV_per_atom": -1.533, "structure_is_by_analogy": true}, {"formula": "MgSe", "space_group": "Fm-3m", "share_of_atoms": 0.073, "formation_energy_eV_per_atom": -1.473, "structure_is_from": "the Materials Project"}], "energy_above_that_mixture_meV_per_atom": 68}, "structure": {"cell": {"a": 7.191, "b": 12.392, "c": 8.776, "beta": 105.68}, "sites": [["Cs", "4g", 0, 0.1661, 0], ["Ce", "4h", 0, 0.3333, 0.5], ["Mg", "2c", 0, 0, 0.5], ["Se", "4i", 0.2683, 0, 0.3199], ["Se", "8j", 0.2252, 0.1643, 0.6814]], "relaxed_in": "r²SCAN+rVV10", "before_relaxation": {"source": "a calculated one from the Alexandria database", "space_group": "C2/m", "cell": {"a": 7.268, "b": 12.578, "c": 8.867, "beta": 105.67}, "sites": [["Cs", "4g", 0, 0.1657, 0], ["Ce", "4h", 0, 0.3335, 0.5], ["Mg", "2c", 0, 0, 0.5], ["Se", "4i", 0.2682, 0, 0.3225], ["Se", "8j", 0.2249, 0.1657, 0.6794]]}}, "notes_on_the_results": {"notes": ["Through its 6 Se, Ce shares edges with 3 Ce and 3 Mg. Through its 6 Se, Mg shares edges with 6 Ce. That count leaves out Cs.", "No moments survive from a start with parallel spins.", "The band gap is direct, at Γ. The conduction bands are as low at the zone-boundary point k = (0, 0, 0.5), to within 0.01 eV. Here k is in the reciprocal axes of the conventional cell.", "Its Ce comes out tetravalent, with no moment, which is doubtful in a compound without N, O, F or Cl: in our tests Ce was trivalent in all 30 such compounds that had a gap and a measured structure, though most of their formulas ask for that. So the real crystal, if it exists, may have moments on Ce, and then a narrower gap or none, whatever the method's usual error."]}, "run_times": {"relaxation_and_ground_state": ["The learned potential PET-MAD, first guess at the structure, which DFT may not use (11 atoms): 10 s on 4 vCPUs (AMD EPYC).", "r²SCAN+rVV10 single point (11 atoms, 24 k-points, spin-polarised): 23 s on 4 vCPUs (Intel Xeon).", "r²SCAN+rVV10 single point (11 atoms, 96 k-points): 13 s on 16 vCPUs (Intel Xeon).", "r²SCAN+rVV10 relaxation (11 atoms, 24 k-points, 5 steps): 8 s on 16 vCPUs (Intel Xeon).", "r²SCAN+rVV10 single point with band energies, 2 runs (11 atoms, 24 k-points): 21 s (bands at 77 k-points) and 22 s (bands at 44 k-points) on 16 vCPUs (Intel Xeon).", "Together these used 19 vCPU-minutes."]}}